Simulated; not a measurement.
{"formula": "Mo8P5", "space_group": "Pm", "property": "surface energy and work function", "of": {"face": "(0 0 1)", "terminations": ["P, with Mo at 0.60 Å beneath it as cut", "Mo, with MoP at 0.66 Å beneath it as cut"]}, "method": {"name": "r²SCAN on a slab", "program": "dft", "known_error": "In our r²SCAN tests, work functions were 0.2 eV too low on average and up to 0.7 (37 faces of 16 crystals), and five elements' mean surface energies within 21% of measurement; compounds' are untested."}, "notes": ["The surface stress is rough: in our test on one face of a metal, it went from 0.8 to 1.9 N/m with the mesh and the thickness.", "The cut breaks 28.7 Mo–Mo (3.01 to 3.13 Å) and 23.9 Mo–P (2.38 to 2.94 Å) bonds per nm², for the two new faces together.", "The slab's two sides differ, so its energy and stress are their means, and any pair of numbers is in the order of the terminations.", "The slab is bare and stoichiometric. A learned potential (PET-OMat) chose its cut and starting positions, from which r²SCAN relaxed it, with its middle held. A reconstruction may have been missed, and no other thickness was tried."], "structure": {"cell": {"a": 6.537, "b": 3.204, "c": 9.412, "beta": 109.51}, "sites": [["Mo", "1a", 0, 0, 0], ["Mo", "1a", 0.008, 0, 0.3215], ["Mo", "1a", 0.2142, 0, 0.7545], ["Mo", "1a", 0.4451, 0, 0.5316], ["Mo", "1a", 0.568, 0, 0.0589], ["Mo", "1b", 0.3394, 0.5, 0.2499], ["Mo", "1b", 0.6071, 0.5, 0.8029], ["Mo", "1b", 0.8177, 0.5, 0.5324], ["P", "1a", 0.6337, 0, 0.3262], ["P", "1a", 0.8337, 0, 0.733], ["P", "1b", 0.187, 0.5, 0.5397], ["P", "1b", 0.2727, 0.5, 0.9595], ["P", "1b", 0.8628, 0.5, 0.127]], "relaxed_in": "r²SCAN", "starting_structure": "a measured one from the Crystallography Open Database", "slab": {"atoms": 26, "thickness_A": 17.7, "surface_cell": {"a": 3.2, "b": 6.54, "gamma": 90.0}}}, "values": {"mean_surface_energy_J_per_m2": 2.01, "work_function_eV": [5.1, 4.55], "mean_tensile_surface_stress_averaged_over_directions_N_per_m": 1.8, "outer_atoms_move_out_from_slab_middle_A": [{"P": 0.23}, {"Mo": -0.46}]}, "ground_state": {"method": "r²SCAN", "program": "dft", "energy_above_hull_meV_per_atom": 31, "magnetic_order": "none"}, "notes_on_the_results": {"notes": ["Another cut of this face gives 2.02 J/m², as the mean of its two sides."]}, "run_times": {"this_property": ["The learned potential PET-OMat, first guess at the structure, which DFT may not use (13 atoms): 11 s on 4 vCPUs (AMD EPYC).", "The learned potential PET-OMat, screening and relaxations of candidate slabs, 3 runs (at most 112 atoms): from 51 s (1 face) to 3.5 min (12 faces) on 16 vCPUs (Intel Xeon), summing to 5.2 min.", "r²SCAN relaxation in a fixed cell, 5 runs (cell with vacuum): from 48 s (26 atoms, 48 k-points, 8 steps) to 2.1 min (52 atoms, 24 k-points, 10 steps) on 16 vCPUs (AMD EPYC), summing to 7.0 min.", "r²SCAN single point, 9 runs: from 28 s (13 atoms, 1,122 k-points) to 1.7 min (26 atoms, 153 k-points, cell with vacuum) on 16 vCPUs, summing to 8.0 min.", "Together these used 5.4 vCPU-hours.", "These runs were for 5 cuts of its faces together."]}}